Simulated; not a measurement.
{"formula": "BaMg2Au2Ga2", "space_group": "R-3m", "property": "relaxed structure and formation energy", "method": {"name": "r²SCAN", "program": "our DFT code", "known_error": "On alloys and other crystals with few anions or none in our tests, it missed measured formation enthalpies by 0.05 eV per atom and volumes by 1.5% on average. Its competing phases and elements may have used any of our builds. Put on one zero, their energies agreed within 0.13 meV per atom in nine of ten, but about one magnetic run in fifty ended in another state."}, "notes": ["A learned potential took the relaxation's first steps, and DFT finished it. No distortion of lower symmetry was looked for, except any that an order of spins or orbitals brings, so the crystal may be unstable against one.", "The values with spin–orbit coupling rest on a further run, with no atom moved. All the others leave it out. In our tests on six compounds, our DFT code and VASP differed by 0.01 eV per atom on average in the coupling's effect on the formation energy.", "The hull is built from a list of measured and predicted phases of these elements, in the same method. Most of those were relaxed by a learned potential and then loosely by DFT, which in a few left the potential's cell as it was.", "In our tests the cohesive energies of 22 transition metals missed by 0.4 eV per atom on average, and a compound carries its elements' errors in proportion.", "The states at the Fermi level are averaged over about 0.1 eV.", "The formation energy is relative to bcc Ba, hcp Mg, fcc Au and α-Ga.", "Our list of phases has no other structure of this formula, so none was compared."], "structure": {"cell": {"a": 4.491, "c": 27.927}, "sites": [["Ba", "3a", 0, 0, 0], ["Mg", "6c", 0, 0, 0.1357], ["Au", "6c", 0, 0, 0.2362], ["Ga", "6c", 0, 0, 0.4196]], "relaxed_in": "r²SCAN", "before_relaxation": {"source": "a calculated one from the Alexandria database", "space_group": "R-3m", "cell": {"a": 4.599, "c": 27.142}, "sites": [["Ba", "3a", 0, 0, 0], ["Mg", "6c", 0, 0, 0.1356], ["Au", "6c", 0, 0, 0.2381], ["Ga", "6c", 0, 0, 0.4223]]}}, "values": {"formation_energy_eV_per_atom": -0.567, "energy_above_hull_meV_per_atom": 29, "cohesive_energy_eV_per_atom": 3.14, "band_gap_eV": 0.0, "states_at_fermi_level_per_eV_per_atom": 0.58, "unenhanced_sommerfeld_coefficient_mJ_per_K2_per_mol_of_atoms": 1.38, "density_g_per_cm3": 7.35, "volume_Å3_per_atom": 23.23, "magnetic_order": "none", "formation_energy_with_spin_orbit_eV_per_atom": -0.591, "band_gap_with_spin_orbit_eV": 0.0, "states_at_fermi_level_with_spin_orbit_per_eV_per_atom": 0.6, "dimensions_of_bonding": 3, "is_polar": false, "nearest_neighbours_Å": {"Au–Ga": 2.61, "Mg–Au": 2.81, "Ba–Ga": 3.54}, "neighbours": {"Ba": "6 Ga at 3.54 Å, 6 Au at 3.75 Å and 2 Mg at 3.79 Å", "Mg": "4 Au at 2.81 Å, 3 Ga at 2.94 Å, 3 Mg at 3.12 Å and 1 Ba at 3.79 Å", "Au": "3 Ga at 2.61 Å, 4 Mg at 2.81 Å and 3 Ba at 3.75 Å", "Ga": "3 Au at 2.61 Å, 3 Mg at 2.94 Å and 3 Ba at 3.54 Å"}, "lowest_mixture_of_other_formulas": [{"formula": "Mg5Au3", "space_group": "I4/mcm", "share_of_atoms": 0.381, "formation_energy_eV_per_atom": -0.542, "structure_is_from": "Alexandria"}, {"formula": "BaAuGa", "space_group": "P2_13", "share_of_atoms": 0.286, "formation_energy_eV_per_atom": -0.738, "structure_is_from": "OQMD"}, {"formula": "BaGa4", "space_group": "I4/mmm", "share_of_atoms": 0.238, "formation_energy_eV_per_atom": -0.509, "structure_is_from": "the Materials Project"}, {"formula": "MgAu", "space_group": "Pm-3m", "share_of_atoms": 0.095, "formation_energy_eV_per_atom": -0.61, "structure_is_from": "the Materials Project"}], "energy_above_that_mixture_meV_per_atom": 29}, "notes_on_the_results": {"notes": ["No moments survive from a start with parallel spins."]}, "run_times": {"relaxation_and_ground_state": ["The learned potential PET-MAD, first guess at the structure, which DFT may not use (7 atoms): 15 s on 4 vCPUs (Intel Xeon).", "Our DFT code, r²SCAN single point, 4 runs (7 atoms): from 6 s (242 k-points, light settings) to 14 s (242 k-points, spin-polarised, light settings) on 4 vCPUs (AMD EPYC), summing to 44 s.", "Our DFT code, r²SCAN relaxation (7 atoms, 338 k-points, 6 steps): 9 s on 16 vCPUs (AMD EPYC).", "Our DFT code, r²SCAN single point with band energies (7 atoms, 338 k-points, bands at 156 k-points): 27 s on 4 vCPUs (AMD EPYC).", "Our DFT code, r²SCAN single point with density of states (7 atoms, 196 k-points, 1,568-point k-mesh for the density of states): 16 s on 4 vCPUs (AMD EPYC).", "Our DFT code, r²SCAN+SOC single point with density of states (7 atoms, 196 k-points, 1,568-point k-mesh for the density of states): 24 s on 16 vCPUs (AMD EPYC).", "Together these used 16 vCPU-minutes."]}}